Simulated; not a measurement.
{"series": "recombinative desorption, as the site's atoms change (reaction: CH₃* + H* → CH₄(g); crystal: Si; face: (001)-2×1 with rebonded SB steps; cover of the other sites: none; site: two neighbouring rebonded atoms at a step's foot)", "what_changes": "the site's atoms", "about": "These values are gathered from the members' own records, and the series may have further members that aren't given here. A pair of members is compared in the methods that have both. The methods disagree on it if two put it in opposite orders, each by more than any stated margin, and it's otherwise too close to tell if one is within that margin. Signs are counted likewise. A percentage is null where the mean size is within the margin. Agreement between methods doesn't show that they're right.", "quantities": [{"quantity": "the barrier from the lowest earlier minimum on the surface to the saddle, in eV", "methods_and_checks": ["Plane-wave PAW DFT on slabs in the DFT code, with no zero-point terms. A learned potential proposed the structures, r²SCAN+rVV10 converged them, and any other method is a single point on those. This sort of step missed our check against measurements. Against 6 measured barriers to the desorption of H₂ from Si, Ge and diamond, and of HCl and HBr from Ge, with zero-point terms added and the lowest of our mechanisms for each, r²SCAN+rVV10 was off by 0.33 eV on average (15% of their mean size), and too high in 4. On the same structures the error was 0.34 eV (15%) in HSE06-D3(BJ), 0.43 eV (19%) in rev-vdW-DF2, 0.49 eV (21%) in RPBE. Of 8 differences over 0.3 eV between those cases, r²SCAN+rVV10 had the right sign in 8, and was off by 0.63 eV (39%) on average. Most of the references rest on desorption peaks with an assumed prefactor, and are uncertain by about 15%. The largest misses, on diamond, are each for one mechanism. RPBE has no dispersion term, so can put a state that dispersion binds, as it does a large adsorbed molecule, far too high. The methods' agreement is therefore also counted without it."], "members": [{"member": "at two neighbouring rebonded atoms at a step's foot (Ge–CH₃ and Ge–H)", "note": "Its value was withheld."}, {"member": "at two neighbouring rebonded atoms at a step's foot (Si–CH₃ and Ge–H)", "note": "Its own record lists a doubt.", "r²SCAN+rVV10": 2.58, "HSE06-D3(BJ)": 2.64, "rev-vdW-DF2": 2.48, "RPBE": 2.53}, {"member": "at two neighbouring rebonded atoms at a step's foot (Si–CH₃ and Si–H)", "note": "Its own record lists a doubt.", "r²SCAN+rVV10": 2.86, "HSE06-D3(BJ)": 2.87, "rev-vdW-DF2": 2.84, "RPBE": 2.88}], "agreement": {"margin": 0.03, "all methods but RPBE": {"on_each_member's_sign": {"agree": 2, "disagree": 0}, "on_each_pair's_order": {"agree": 1, "disagree": 0}}, "all methods": {"on_each_member's_sign": {"agree": 2, "disagree": 0}, "on_each_pair's_order": {"agree": 1, "disagree": 0}}, "HSE06-D3(BJ) against r²SCAN+rVV10": {"on_each_member's_sign": {"agree": 2, "disagree": 0}, "on_each_pair's_order": {"agree": 1, "disagree": 0}, "mean_difference": 0.035, "mean_absolute_difference_as_percent_of_the_mean_size": 1.3, "mean_absolute_difference_in_changes_between_members_as_percent_of_their_mean_size": 17.9}, "rev-vdW-DF2 against r²SCAN+rVV10": {"on_each_member's_sign": {"agree": 2, "disagree": 0}, "on_each_pair's_order": {"agree": 1, "disagree": 0}, "mean_difference": -0.06, "mean_absolute_difference_as_percent_of_the_mean_size": 2.2, "mean_absolute_difference_in_changes_between_members_as_percent_of_their_mean_size": 28.6}, "RPBE against r²SCAN+rVV10": {"on_each_member's_sign": {"agree": 2, "disagree": 0}, "on_each_pair's_order": {"agree": 1, "disagree": 0}, "mean_difference": -0.015, "mean_absolute_difference_as_percent_of_the_mean_size": 1.3, "mean_absolute_difference_in_changes_between_members_as_percent_of_their_mean_size": 25.0}}}, {"quantity": "the largest rise on the whole way from the reactants to the products, any desorption included, in eV", "methods_and_checks": ["Plane-wave PAW DFT on slabs in the DFT code, with no zero-point terms. A learned potential proposed the structures, r²SCAN+rVV10 converged them, and any other method is a single point on those. This sort of step missed our check against measurements. Against 6 measured barriers to the desorption of H₂ from Si, Ge and diamond, and of HCl and HBr from Ge, with zero-point terms added and the lowest of our mechanisms for each, r²SCAN+rVV10 was off by 0.33 eV on average (15% of their mean size), and too high in 4. On the same structures the error was 0.34 eV (15%) in HSE06-D3(BJ), 0.43 eV (19%) in rev-vdW-DF2, 0.49 eV (21%) in RPBE. Of 8 differences over 0.3 eV between those cases, r²SCAN+rVV10 had the right sign in 8, and was off by 0.63 eV (39%) on average. Most of the references rest on desorption peaks with an assumed prefactor, and are uncertain by about 15%. The largest misses, on diamond, are each for one mechanism. RPBE has no dispersion term, so can put a state that dispersion binds, as it does a large adsorbed molecule, far too high. The methods' agreement is therefore also counted without it."], "members": [{"member": "at two neighbouring rebonded atoms at a step's foot (Ge–CH₃ and Ge–H)", "note": "Its value was withheld."}, {"member": "at two neighbouring rebonded atoms at a step's foot (Si–CH₃ and Ge–H)", "note": "Its own record lists a doubt.", "r²SCAN+rVV10": 2.58, "HSE06-D3(BJ)": 2.64, "rev-vdW-DF2": 2.48, "RPBE": 2.53}, {"member": "at two neighbouring rebonded atoms at a step's foot (Si–CH₃ and Si–H)", "note": "Its own record lists a doubt.", "r²SCAN+rVV10": 2.86, "HSE06-D3(BJ)": 2.87, "rev-vdW-DF2": 2.84, "RPBE": 2.88}], "agreement": {"margin": 0.03, "all methods but RPBE": {"on_each_member's_sign": {"agree": 2, "disagree": 0}, "on_each_pair's_order": {"agree": 1, "disagree": 0}}, "all methods": {"on_each_member's_sign": {"agree": 2, "disagree": 0}, "on_each_pair's_order": {"agree": 1, "disagree": 0}}, "HSE06-D3(BJ) against r²SCAN+rVV10": {"on_each_member's_sign": {"agree": 2, "disagree": 0}, "on_each_pair's_order": {"agree": 1, "disagree": 0}, "mean_difference": 0.035, "mean_absolute_difference_as_percent_of_the_mean_size": 1.3, "mean_absolute_difference_in_changes_between_members_as_percent_of_their_mean_size": 17.9}, "rev-vdW-DF2 against r²SCAN+rVV10": {"on_each_member's_sign": {"agree": 2, "disagree": 0}, "on_each_pair's_order": {"agree": 1, "disagree": 0}, "mean_difference": -0.06, "mean_absolute_difference_as_percent_of_the_mean_size": 2.2, "mean_absolute_difference_in_changes_between_members_as_percent_of_their_mean_size": 28.6}, "RPBE against r²SCAN+rVV10": {"on_each_member's_sign": {"agree": 2, "disagree": 0}, "on_each_pair's_order": {"agree": 1, "disagree": 0}, "mean_difference": -0.015, "mean_absolute_difference_as_percent_of_the_mean_size": 1.3, "mean_absolute_difference_in_changes_between_members_as_percent_of_their_mean_size": 25.0}}}]}